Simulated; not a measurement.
{"formula": "La2AlCrO6", "space_group": "C2/m", "property": "phonon spectrum", "method": {"name": "harmonic phonons by finite displacements in r²SCAN+U", "program": "The DFT code for the forces and phonopy 4.13 for the interpolation, with our own scripts for the force constants and sums", "known_error": "In our tests of r²SCAN on magnetic insulators, mostly with a U, the highest optical frequency at Γ, without any longitudinal shift, was typically 1% from the measured one and at worst 35% (17 crystals), and the entropy, which lacks the spins' part, up to 22% too low (4)."}, "notes": ["The force constants are from frozen waves at 8 distinct wavevectors, on a superlattice that is at least 10 Å across.", "Its magnetic state has less symmetry than its space group, as has any distortion that comes with it, which can split modes, and where it makes two kinds of one named point, the softer is listed.", "The LO–TO splitting is from Born charges and ε∞ found by perturbation theory with PBEsol+U, on the crystal as relaxed in PBEsol+U, with a U of 2.8 eV on Cr, so the longitudinal modes and the highest frequency are less sure than the rest.", "The sums over the modes are given whether or not the crystal survives to each temperature, and leave out anharmonicity, thermal expansion and the spins' part.", "An instability between the calculated wavevectors could be missed, as could a weak one to a uniform strain.", "The Debye temperature is that of a Debye spectrum with the same mean frequency, and can lie far from the usual one, which rests on the sound waves.", "Wavevectors q are in the reciprocal axes of the conventional cell.", "The remaining notes are on the crystal's structure and ground state.", "In our tests on oxides, the gap in r²SCAN with a U missed measured ones by 0.5 eV on average, and was about as often too wide as too narrow.", "r²SCAN+U can choose the wrong magnetic order, or give one to a crystal that really has none."], "caution": "Some of these results are doubtful; see the notes after them.", "structure": {"cell": {"a": 9.405, "b": 5.421, "c": 5.466, "beta": 125.47}, "sites": [["La", "4i", 0.2501, 0, 0.7532], ["Al", "2a", 0, 0, 0], ["Cr", "2d", 0, 0.5, 0.5], ["O", "4i", 0.2449, 0, 0.304], ["O", "8j", 0.0312, 0.2455, 0.7866]], "relaxed_in": "r²SCAN+U (U = 1 eV on Cr)", "starting_structure": "a calculated one from the Alexandria database"}, "values": {"has_imaginary_modes": false, "highest_frequency_cm-1": 757, "optical_frequencies_at_gamma_cm-1": [47, 81, 139, 142, 151, 154, 169, 185, 233, 278, 308, 363, 372, 378, 397, 424, 439, 447, 450, 452, 456, 535, 536, 603, 606, 625, 757], "frequencies_at_zone_boundary_cm-1": {"q = (1, 0, 0)": [28, 85, 108, 125, 144, 145, 181, 213, 216, 269, 276, 289, 329, 339, 343, 348, 354, 372, 378, 385, 478, 487, 514, 540, 545, 597, 606, 615, 665, 733], "q = (1/2, 1/2, 1/2)": [89, 91, 99, 124, 127, 129, 212, 214, 217, 288, 292, 302, 306, 309, 332, 344, 358, 369, 381, 396, 476, 478, 508, 539, 551, 600, 603, 620, 672, 727], "q = (1, 0, 1/2)": [90, 104, 111, 119, 124, 128, 171, 208, 214, 226, 229, 245, 302, 339, 339, 354, 376, 382, 410, 417, 447, 450, 508, 524, 536, 567, 608, 614, 739, 740], "q = (0, 0, 1/2)": [94, 97, 114, 120, 124, 128, 184, 188, 207, 220, 232, 253, 306, 345, 354, 355, 358, 387, 393, 424, 448, 450, 514, 522, 538, 561, 610, 611, 739, 741], "q = (1/2, 1/2, 0)": [97, 105, 114, 116, 134, 134, 184, 204, 207, 232, 275, 295, 302, 334, 342, 354, 357, 378, 407, 434, 447, 456, 499, 523, 529, 544, 608, 622, 735, 737]}, "dispersion_cm-1": {"(ζ, 0, 0)": {"ζ = 0": [0, 0, 0, 47, 81, 139, 142, 151, 154, 185, 233, 236, 278, 308, 364, 373, 397, 424, 424, 439, 449, 452, 456, 530, 535, 536, 603, 625, 695, 757], "ζ = 1/2": [23, 79, 111, 117, 126, 129, 156, 176, 187, 198, 247, 284, 293, 330, 358, 367, 372, 381, 398, 421, 468, 476, 483, 519, 538, 578, 600, 619, 697, 749], "ζ = 1": [28, 85, 108, 125, 144, 145, 181, 213, 216, 269, 276, 289, 329, 339, 343, 348, 354, 372, 378, 385, 478, 487, 514, 540, 545, 597, 606, 615, 665, 733]}, "(0, ζ, 0)": {"ζ = 0": [0, 0, 0, 47, 81, 139, 142, 151, 169, 185, 233, 235, 279, 308, 363, 378, 397, 423, 424, 439, 447, 451, 456, 523, 535, 536, 605, 625, 696, 757], "ζ = 1/2*": [85, 99, 114, 127, 140, 147, 192, 200, 221, 232, 254, 280, 324, 327, 334, 359, 360, 384, 407, 429, 438, 448, 514, 526, 529, 555, 594, 627, 718, 737], "ζ = 1": [28, 85, 108, 125, 144, 145, 181, 213, 216, 269, 276, 289, 329, 339, 343, 348, 354, 372, 378, 385, 478, 487, 514, 540, 545, 597, 606, 615, 665, 733]}, "(0, 0, ζ)": {"ζ = 0": [0, 0, 0, 47, 81, 139, 142, 151, 154, 173, 233, 244, 278, 308, 364, 373, 385, 424, 429, 439, 450, 452, 456, 535, 536, 548, 603, 612, 705, 757], "ζ = 1/4*": [62, 65, 108, 117, 132, 134, 140, 146, 176, 191, 229, 266, 268, 325, 369, 370, 374, 398, 408, 427, 450, 453, 496, 530, 533, 556, 608, 610, 716, 756], "ζ = 1/2": [94, 97, 114, 120, 124, 128, 184, 188, 207, 220, 232, 253, 306, 345, 354, 355, 358, 387, 393, 424, 448, 450, 514, 522, 538, 561, 610, 611, 739, 741]}}, "density_of_states": {"bin_width_cm-1": 40, "percent_of_modes": [0, 2, 10, 9, 4, 7, 6, 6, 7, 9, 6, 6, 2, 9, 3, 6, 0, 3, 4]}, "mean_frequency_cm-1": 355, "mean_frequency_by_element_cm-1": {"La": 133, "Al": 419, "Cr": 338, "O": 421}, "debye_temperature_of_the_mean_frequency_K": 681, "widest_gap_cm-1": 37, "branch_groups": [{"branches": 28, "range_cm-1": [0, 628], "kinetic_energy_percent": {"O": 58, "La": 21, "Cr": 11, "Al": 10}}, {"branches": 2, "range_cm-1": [665, 757], "kinetic_energy_percent": {"O": 92}}], "zero_point_energy_meV_per_atom": 66.0, "vibrational_free_energy_meV_per_atom": {"50 K": 66, "100 K": 64, "200 K": 56, "298 K": 40, "600 K": -46, "1000 K": -215}, "vibrational_entropy_J_per_K_mol_atoms": {"50 K": 1.2, "100 K": 4.6, "200 K": 12.3, "298 K": 19.2, "600 K": 34.2, "1000 K": 46.4}, "isochoric_heat_capacity_J_per_K_mol_atoms": {"50 K": 2.8, "100 K": 7.5, "200 K": 15.1, "298 K": 19.1, "600 K": 23.2, "1000 K": 24.3}, "isochoric_specific_heat_at_298_K_J_per_g_K": 0.423, "mean_on_site_force_constant_N_per_m": {"La": 184, "Al": 301, "Cr": 398, "O": 195}, "rms_displacement_along_one_axis_at_298_K_Å": null, "rms_displacement_along_one_axis_at_0_K_Å": null, "rms_displacement_by_axis_at_298_K_Å": null}, "ground_state": {"method": "r²SCAN+U", "program": "dft", "energy_above_hull_meV_per_atom": 5, "magnetic_order": "antiferromagnetic"}, "notes_on_the_results": {"notes": ["No mode is imaginary at the wavevectors that were calculated. Between them the interpolation dips to 34i cm⁻¹ in a few modes, which is probably its own error. Calculated directly at q = (1/2, 0, 0), where it gave 32i, the lowest mode is 23 cm⁻¹.", "The optical frequencies at Γ are without the shift of the longitudinal modes, which takes none above the highest.", "The zone's boundary is listed only where a wave doubles the cell. The softest mode there has 57% of its kinetic energy on La and 43% on O. O moves furthest.", "The displacements are unsettled and may be far off, and the sums at 50 to 200 K are less sure than the rest, since they rest on the longest waves, which the interpolation makes too soft.", "The forces are those of its calculated antiferromagnetic order at 0 K.", "The dispersion's lines are in the reciprocal axes of the conventional cell, and run from Γ up to the wave that doubles the primitive cell. A point with * is interpolated, which is least sure for the lowest branches, and can make a real mode imaginary. At ζ = 0 the longitudinal modes have their shift for that direction. The moments make some equivalent directions unlike. Each line is only one of those, and its indices don't say which. Here the interpolation may well make the lowest modes too soft.", "The remaining notes are on the crystal's structure and ground state.", "The crystal's relaxation began in space group P2_1/c with 20 atoms in the primitive cell, and ended within 0.03 Å of the higher symmetry of space group C2/m.", "In its magnetic order, a distortion shifts atoms by up to 0.01 Å, which is averaged out in the structure that is given."]}, "run_times": {"this_property": ["r²SCAN+U single point, 167 runs (spin-polarised): from 10 s (20 atoms, 96 k-points) to 70 s (80 atoms, 16 k-points) on 16 vCPUs, summing to 82 min.", "PBEsol+U single point, 2 runs (spin-polarised): 9 s (40 atoms, 3×3×3 k-mesh) and 30 s (20 atoms, 192 k-points) on 16 vCPUs.", "PBEsol+U relaxation, 2 runs (40 atoms, spin-polarised): 32 s (96 k-points, 2 steps) and 34 s (3×3×3 k-mesh, 7 steps) on 16 vCPUs.", "PBEsol+U single point with band energies, 2 runs (20 atoms, 192 k-points, spin-polarised): 19 s (bands at 40 k-points) and 26 s (bands at 154 k-points) on 16 vCPUs (AMD EPYC).", "PBEsol+U DFPT permittivity and Born charges with their ground state (20 atoms, 36 k-points, further k-points of its own for the field's response, spin-polarised): 25 s on 16 vCPUs (AMD EPYC).", "phonopy, phonon spectrum and thermal properties from given force constants (10 atoms): 5 s on 4 vCPUs (AMD EPYC).", "phonopy, phonon density of states from given force constants (10 atoms): 4 s on 4 vCPUs (AMD EPYC).", "phonopy, phonon dispersion from given force constants (10 atoms): 1 s on 4 vCPUs (AMD EPYC).", "Together these used 23 vCPU-hours."]}}